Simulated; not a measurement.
{"formula": "Au2SnP2", "space_group": "Cmcm", "property": "band gap", "method": {"name": "HSE06, without phonons or spin–orbit coupling, but for the values that name the coupling", "program": "dft", "known_error": "In our tests HSE06 closed several narrow gaps, of up to 0.3 eV, and an optical one of 0.75 eV. A zero can also be false where the real crystal has a lower symmetry."}, "structure": {"cell": {"a": 3.229, "b": 11.375, "c": 11.239}, "sites": [["Au", "4a", 0, 0, 0], ["Au", "4c", 0, 0.2271, 0.25], ["Sn", "4c", 0, 0.4758, 0.25], ["P", "8f", 0, 0.2018, 0.0441]], "relaxed_in": "r²SCAN", "starting_structure": "a calculated one from the Alexandria database"}, "values": {"band_gap_eV": 0.0, "band_gap_with_spin_orbit_eV": 0.0}, "ground_state": {"method": "r²SCAN", "program": "dft", "energy_above_hull_meV_per_atom": 16, "band_gap_eV": 0.0, "band_gap_with_spin_orbit_eV": 0.0, "magnetic_order": "none"}, "notes_on_the_results": {"notes": ["When HSE06 is made self-consistent with spin–orbit coupling, there is still no gap."]}, "run_times": {"this_property": ["HSE06 single point with band energies (10 atoms, 96 k-points, bands at 6 k-points): 29 s on 16 vCPUs (AMD EPYC).", "r²SCAN+SOC single point with band energies (10 atoms, 180 k-points, with a search for the band edges over many further k-points): 36 s on 16 vCPUs (AMD EPYC).", "HSE06+SOC single point with band energies (10 atoms, 96 k-points, bands at 2 k-points): 2.4 min on 32 vCPUs (AMD EPYC).", "Together these used 94 vCPU-minutes."]}}